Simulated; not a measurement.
{"material": "amorphous SiO₂/largely crystalline HfO₂ with an oxide layer of Hg", "family": "dipole layers between amorphous silica and largely crystalline hafnia", "design": {"dopant": "Hg", "codopant": null, "share": 50}, "added_cations_1e14_per_cm2": {"Hg": 7.26}, "method": "Learned potentials made this structure. NEP89 quenched the two films, and PET-MAD relaxed them, and then, with every mass set to 25 u, melted the middle of the stack at 5000 K, held it at 3200 K for 4.5 ps, cooled it to 1400 K in 9 ps and then to 100 K, and relaxed it. r²SCAN at 500 eV (PAW, Γ point, dipole correction) then relaxed it for up to 12 steps, towards 0.12 eV/Å. Atoms tagged 0 stayed where the potentials put them, and those tagged 2 moved as one body. The undoped stacks' and crystalline oxides' values were calculated beforehand in the DFT code, with the same PAW files. A threshold shift is the vacuum step of a blank, which is the same stack with a layer of HfO₂, less this stack's.", "check_against_measurements": "This method missed its check: for six elements, differences between mean shifts were 0.32 V off, where 0.25 was allowed and predicting no change gives 0.44. That supports a large change's direction, and not its size. The other quantities are unchecked. No measured shift was compared for Hg.", "limits": "There is no silicon channel, gate metal or fixed charge, and the layer was put at the interface by hand. The potentials have no explicit long-range electrostatics. PET-MAD's energies favour large dipoles more than r²SCAN's do, so it probably exaggerates differences between layers. The slab's free faces can set its gap. The melt's height is fixed by an assumed volume for each oxide, which the added thickness mostly repeats.", "note": "This is one small glass. Its step scatters from glass to glass by 0.6 to 1.2 V, depending on the layer, so only the mean of many is a prediction. A state's shares are as the DFT code divides it among the atoms, and another division would give other shares.", "zero_of_the_shifts": "The blank only adds HfO₂ to HfO₂, which should shift nothing, yet its vacuum step lies 0.26 ± 0.05 V from that of the stack with no layer, for an unknown cause. So the zero of these shifts is unsure by about that much, and those from the blank were mostly more negative than the measured ones.", "r2SCAN": {"vacuum_step_hafnia_less_silica_eV": -1.639, "slab_gap_eV": 2.28, "highest_filled_state_shares": {"O": 0.74, "Si": 0.01, "Hf": 0.02, "Hg": 0.23}, "lowest_empty_state_shares": {"O": 0.52, "Si": 0.02, "Hf": 0.05, "Hg": 0.41}, "threshold_shift_V": -0.285, "largest_force_left_eV_per_angstrom": 2.006, "dopants": {"Hg": {"effective_coordination_number": 2.6, "oxygen_bond_angstrom": 2.074, "share_of_its_oxygens_on_Si": 0.35, "share_of_its_oxygens_on_Hf": 0.71}}, "Si_O_Si_bridges": 43, "oxygens_on_one_Si": 10, "O_O_bonds": 0}, "structure_from_the_learned_potentials": {"cell_angstrom": [10.5, 10.5, 29.0], "elements": "O O O O O Si O Si O O O O Si O Si O Si O Si O O O O Si O Si Si Si O Si O O O Si O Si Si O Si Si O O Si O O Si O Si O O O O O O O Si Si O O O O Si O O O O O O Si O O Si O O O O Hf O Hf Hf Hf Hf O O O O O O O Hf O O O O O O Hf O Hf Hf O O O O O O Hf O O O O Hf O Hf O O O Hf O Hf O O O O Hf O O O O O Hf Hf Hf O O Hf Hf O O Hf O Hf Hf Hf Hg O Hg O O Hg Hg Hg O O O Hg Hg O Hg O", "tags": "1110100010101001100111111110100100011111110100100011001110100000010000101121112222212122212111212212111121221121212122222211221222121111121121121111111111111111", "positions_angstrom": [[4.113, 4.403, 9.771], [2.409, 8.023, 10.06], [7.752, 8.935, 11.055], [7.817, 4.798, 7.95], [2.392, 8.495, 15.054], [1.522, 1.25, 6.2], [5.402, 3.393, 7.693], [4.64, 0.647, 6.331], [5.491, 3.68, 11.894], [2.52, 8.545, 5.379], [3.833, 8.741, 12.232], [1.077, 5.396, 6.68], [4.482, 0.459, 9.403], [9.558, 6.74, 7.911], [8.636, 4.002, 6.794], [9.458, 1.105, 9.388], [2.341, 8.522, 11.641], [3.071, 0.876, 6.085], [10.462, 2.067, 8.553], [1.594, 9.933, 11.961], [1.604, 7.286, 12.378], [7.666, 6.727, 9.797], [2.869, 3.028, 11.769], [1.32, 9.557, 15.557], [0.57, 4.868, 11.819], [0.553, 0.244, 12.936], [4.242, 3.245, 10.973], [1.106, 8.886, 6.097], [0.315, 9.794, 14.281], [4.436, 5.568, 5.698], [0.708, 10.421, 5.637], [0.707, 2.995, 9.696], [4.964, 9.688, 5.697], [10.241, 6.297, 6.492], [1.336, 2.779, 5.594], [6.649, 10.078, 11.262], [4.66, 9.458, 13.452], [5.492, 9.937, 10.15], [10.35, 3.902, 10.732], [9.0, 1.292, 10.958], [3.996, 0.266, 14.115], [5.744, 8.194, 19.002], [2.011, 4.146, 6.226], [9.704, 0.274, 11.991], [1.316, 8.785, 7.723], [4.153, 4.334, 8.178], [9.541, 4.951, 9.835], [5.995, 3.208, 6.169], [0.04, 7.7, 5.714], [4.352, 5.691, 7.319], [9.756, 7.246, 11.395], [1.978, 0.473, 16.208], [7.597, 3.036, 6.063], [9.241, 5.176, 5.825], [3.037, 10.263, 9.201], [0.261, 6.398, 12.36], [8.149, 7.389, 11.212], [9.753, 3.099, 7.535], [6.05, 9.978, 12.754], [5.626, 4.54, 5.304], [3.855, 8.33, 7.618], [4.02, 8.399, 5.988], [4.667, 7.1, 5.252], [5.421, 1.825, 5.565], [1.115, 1.322, 7.744], [4.478, 1.835, 10.191], [2.792, 3.655, 7.579], [5.012, 0.698, 7.915], [2.661, 8.774, 8.641], [3.067, 4.83, 5.184], [7.547, 6.664, 12.51], [8.626, 5.834, 8.88], [2.595, 7.59, 19.99], [9.244, 3.707, 16.397], [2.204, 1.986, 23.814], [10.181, 6.164, 13.853], [3.519, 6.807, 15.202], [5.608, 2.941, 19.854], [7.454, 8.384, 23.387], [2.203, 5.798, 22.292], [0.454, 8.385, 23.39], [0.454, 3.133, 23.39], [7.454, 6.911, 21.999], [2.762, 9.648, 18.485], [0.453, 9.635, 21.805], [8.885, 8.313, 18.935], [0.455, 1.662, 22.0], [5.705, 7.239, 23.814], [0.454, 4.385, 21.807], [7.263, 4.2, 19.627], [9.202, 9.678, 23.761], [5.992, 5.729, 20.297], [4.786, 2.848, 15.326], [9.005, 5.683, 20.252], [9.203, 1.986, 23.813], [7.788, 0.52, 18.4], [3.955, 8.384, 23.391], [7.453, 1.661, 21.999], [4.073, 8.957, 19.788], [5.703, 5.797, 22.292], [7.101, 2.928, 17.817], [2.331, 1.257, 20.238], [2.347, 5.008, 15.286], [5.297, 0.258, 20.097], [2.204, 7.237, 23.816], [0.515, 5.932, 18.369], [5.703, 0.548, 22.289], [9.204, 7.237, 23.815], [0.501, 8.86, 16.833], [0.756, 1.726, 13.519], [3.952, 4.383, 21.808], [3.984, 1.2, 15.844], [7.453, 9.634, 21.804], [3.59, 2.87, 20.044], [3.952, 9.634, 21.806], [5.341, 0.226, 16.884], [2.201, 9.679, 23.764], [2.203, 0.548, 22.29], [0.454, 6.912, 22.0], [9.204, 0.549, 22.288], [5.704, 1.988, 23.814], [5.703, 4.429, 23.766], [4.964, 8.32, 14.554], [10.376, 0.403, 18.672], [7.454, 3.133, 23.39], [3.954, 1.661, 22.001], [9.41, 0.841, 16.288], [3.953, 6.91, 22.003], [7.452, 4.384, 21.806], [2.201, 4.428, 23.767], [5.96, 1.254, 18.495], [9.204, 5.798, 22.291], [0.274, 4.394, 19.555], [3.782, 5.928, 13.381], [7.424, 5.687, 18.225], [1.607, 7.582, 18.274], [1.713, 0.952, 18.332], [9.203, 4.427, 23.763], [3.678, 2.043, 18.1], [9.1, 9.69, 17.522], [5.704, 9.679, 23.763], [9.177, 2.198, 17.744], [7.463, 7.124, 19.56], [3.954, 3.133, 23.391], [5.64, 6.155, 12.782], [9.284, 2.846, 11.387], [0.521, 4.483, 15.924], [9.053, 3.169, 19.622], [7.408, 1.007, 11.065], [2.682, 3.852, 13.583], [5.964, 8.193, 16.686], [6.8, 2.785, 13.312], [2.99, 6.944, 17.183], [8.06, 8.688, 16.061], [0.696, 2.83, 18.206], [9.001, 7.44, 14.832], [6.033, 4.365, 16.542], [5.367, 6.183, 15.86], [9.108, 2.103, 14.359], [2.258, 4.303, 19.941]]}, "structure_after_r2SCAN": {"cell_angstrom": [10.5, 10.5, 29.0], "elements": "O O O O O Si O Si O O O O Si O Si O Si O Si O O O O Si O Si Si Si O Si O O O Si O Si Si O Si Si O O Si O O Si O Si O O O O O O O Si Si O O O O Si O O O O O O Si O O Si O O O O Hf O Hf Hf Hf Hf O O O O O O O Hf O O O O O O Hf O Hf Hf O O O O O O Hf O O O O Hf O Hf O O O Hf O Hf O O O O Hf O O O O O Hf Hf Hf O O Hf Hf O O Hf O Hf Hf Hf Hg O Hg O O Hg Hg Hg O O O Hg Hg O Hg O", "tags": "1110100010101001100111111110100100011111110100100011001110100000010000101121112222212122212111212212111121221121212122222211221222121111121121121111111111111111", "positions_angstrom": [[4.183, 4.368, 9.783], [2.446, 7.941, 10.018], [7.537, 8.807, 11.366], [7.817, 4.798, 7.95], [2.244, 8.413, 15.002], [1.522, 1.25, 6.2], [5.402, 3.393, 7.693], [4.64, 0.647, 6.331], [5.606, 3.455, 11.828], [2.52, 8.545, 5.379], [3.766, 8.719, 12.235], [1.077, 5.396, 6.68], [4.483, 0.409, 9.388], [9.558, 6.74, 7.911], [8.636, 4.002, 6.794], [9.451, 1.105, 9.392], [2.326, 8.418, 11.586], [3.071, 0.876, 6.085], [10.462, 2.067, 8.553], [1.479, 9.776, 11.847], [1.618, 7.166, 12.33], [7.685, 6.856, 9.698], [2.981, 3.032, 11.807], [1.159, 9.456, 15.498], [0.461, 4.822, 11.88], [0.482, 0.091, 12.821], [4.302, 3.197, 10.929], [1.106, 8.886, 6.097], [0.19, 9.746, 14.21], [4.436, 5.568, 5.698], [0.708, 10.421, 5.637], [0.668, 3.013, 9.714], [4.964, 9.688, 5.697], [10.241, 6.297, 6.492], [1.336, 2.779, 5.594], [6.555, 10.058, 11.334], [4.536, 9.469, 13.466], [5.472, 9.868, 10.146], [10.262, 3.871, 10.755], [8.921, 1.268, 10.946], [3.777, 0.211, 14.168], [5.56, 8.042, 19.043], [2.011, 4.146, 6.226], [9.608, 0.231, 11.972], [1.316, 8.785, 7.723], [4.153, 4.334, 8.178], [9.452, 4.952, 9.909], [5.995, 3.208, 6.169], [0.04, 7.7, 5.714], [4.352, 5.691, 7.319], [9.733, 7.302, 11.398], [1.775, 0.378, 16.162], [7.597, 3.036, 6.063], [9.241, 5.176, 5.825], [3.023, 10.245, 9.221], [0.203, 6.394, 12.342], [8.116, 7.325, 11.193], [9.753, 3.099, 7.535], [5.864, 10.122, 12.776], [5.626, 4.54, 5.304], [3.855, 8.33, 7.618], [4.02, 8.399, 5.988], [4.667, 7.1, 5.252], [5.421, 1.825, 5.565], [1.115, 1.322, 7.744], [4.419, 1.779, 10.192], [2.792, 3.655, 7.579], [5.012, 0.698, 7.915], [2.661, 8.774, 8.641], [3.067, 4.83, 5.184], [7.6, 6.279, 12.306], [8.626, 5.834, 8.88], [2.446, 7.46, 19.892], [9.122, 3.528, 16.134], [2.032, 1.804, 23.757], [10.154, 6.232, 13.857], [3.485, 6.823, 15.159], [5.44, 2.818, 19.768], [7.282, 8.201, 23.33], [2.03, 5.615, 22.235], [0.282, 8.202, 23.333], [0.282, 2.951, 23.332], [7.282, 6.728, 21.942], [2.512, 9.551, 18.44], [0.281, 9.453, 21.748], [8.618, 8.267, 18.853], [0.282, 1.48, 21.942], [5.533, 7.056, 23.756], [0.282, 4.203, 21.75], [7.095, 4.093, 19.575], [9.03, 9.495, 23.703], [5.817, 5.577, 20.246], [4.859, 2.496, 15.377], [8.867, 5.566, 20.185], [9.031, 1.804, 23.756], [7.618, 0.448, 18.373], [3.782, 8.201, 23.333], [7.281, 1.479, 21.942], [3.886, 8.862, 19.724], [5.531, 5.615, 22.234], [6.958, 2.86, 17.737], [2.155, 1.201, 20.169], [2.197, 5.093, 15.194], [5.125, 0.155, 20.036], [2.031, 7.055, 23.758], [0.391, 5.833, 18.245], [5.531, 0.366, 22.232], [9.032, 7.054, 23.758], [0.307, 8.749, 16.74], [0.904, 1.584, 13.294], [3.78, 4.201, 21.751], [3.806, 1.043, 15.96], [7.281, 9.452, 21.746], [3.431, 2.798, 20.027], [3.78, 9.451, 21.749], [5.088, -0.008, 16.968], [2.029, 9.496, 23.706], [2.031, 0.366, 22.233], [0.282, 6.729, 21.943], [9.032, 0.366, 22.231], [5.532, 1.805, 23.757], [5.531, 4.247, 23.708], [4.861, 8.34, 14.575], [10.173, 0.361, 18.489], [7.282, 2.951, 23.333], [3.782, 1.479, 21.943], [8.982, 0.763, 16.184], [3.781, 6.728, 21.946], [7.279, 4.202, 21.749], [2.029, 4.246, 23.709], [5.804, 1.149, 18.453], [9.032, 5.616, 22.233], [0.101, 4.311, 19.48], [3.84, 5.955, 13.357], [7.283, 5.607, 18.195], [1.516, 7.482, 18.164], [1.538, 0.882, 18.296], [9.031, 4.244, 23.706], [3.479, 1.949, 17.955], [8.887, 9.585, 17.411], [5.532, 9.497, 23.705], [9.0, 2.075, 17.682], [7.315, 7.014, 19.572], [3.782, 2.951, 23.334], [5.688, 6.136, 12.801], [9.248, 2.791, 11.431], [0.373, 4.638, 15.959], [8.895, 3.071, 19.537], [7.353, 0.937, 11.023], [2.486, 4.038, 13.452], [5.828, 8.043, 16.802], [5.63, 2.795, 13.668], [2.989, 6.888, 17.144], [7.825, 8.573, 15.995], [0.5, 2.783, 18.066], [8.762, 7.366, 14.749], [6.029, 4.36, 16.546], [5.364, 6.087, 15.731], [10.01, 2.203, 14.593], [2.077, 4.199, 19.884]]}, "run_times": ["melt and quench of 2 cells with the learned potential PET-MAD, 64 runs (160 atoms): 2,447 to 7,797 s each on 4 vCPUs (AMD EPYC, Intel Xeon).", "r²SCAN relaxation, 121 runs (160 atoms): 114 to 1,939 s each on 16 vCPUs (AMD EPYC, Intel Xeon).", "HSE06 single point, 3 runs (160 atoms): 553 to 1,151 s each on 16 vCPUs (AMD EPYC, Intel Xeon)."]}